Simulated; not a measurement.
{"formula": "Mn3O5F", "space_group": "Pmn2_1", "property": "relaxed structure and formation energy", "method": {"name": "r²SCAN+U (U = 1.7 eV on Mn)", "program": "dft", "known_error": "On oxides and halides with a U in our tests, it missed measured formation enthalpies by 0.03 eV per atom and volumes by 1% on average. Its competing phases and elements may have used any of our builds. Put on one zero, their energies agreed within 0.13 meV per atom in nine of ten, but about one magnetic run in fifty ended in another state."}, "notes": ["A learned potential took the relaxation's first steps, and DFT finished it. No distortion of lower symmetry was looked for, except any that an order of spins or orbitals brings, so the crystal may be unstable against one.", "The hull is built from a list of measured and predicted phases of these elements, in the same method. Most of those were relaxed by a learned potential and then loosely by DFT, which in a few left the potential's cell as it was.", "The energies of the metals with a U, and of O₂, F₂ and Cl₂, each have a shift that is fitted to measured formation enthalpies.", "In our tests on fluorides of Cr and Co, the method favoured the metal's higher valence by about 0.2 eV per metal atom, which bears on the energy above the hull.", "The states at the Fermi level are averaged over about 0.1 eV.", "A label such as Mn1 counts that element's sites, in the structure's order.", "The formation energy is relative to Mn's fitted energy, O₂'s fitted energy and F₂'s fitted energy.", "The relaxed crystal is itself among the listed phases, one from the Materials Project.", "r²SCAN+U can choose the wrong magnetic order, or give one to a crystal that really has none."], "caution": "Some of these results are doubtful; see the notes after them.", "structure": {"cell": {"a": 2.961, "b": 4.46, "c": 13.407}, "sites": [["Mn", "2a", 0, 0.22, 0], ["Mn", "2a", 0, 0.2209, 0.3199], ["Mn", "2a", 0, 0.2762, 0.6597], ["O", "2a", 0, 0.5358, 0.2253], ["O", "2a", 0, 0.5769, 0.5587], ["O", "2a", 0, 0.9206, 0.0957], ["O", "2a", 0, 0.9551, 0.4307], ["O", "2a", 0, 0.9679, 0.7611], ["F", "2a", 0, 0.5446, 0.8937]], "relaxed_in": "r²SCAN+U (U = 1.7 eV on Mn)", "before_relaxation": {"source": "a calculated one from the Alexandria database", "space_group": "Pmn2_1", "cell": {"a": 3.021, "b": 4.538, "c": 13.65}, "sites": [["Mn", "2a", 0, 0.2189, 0], ["Mn", "2a", 0, 0.22, 0.32], ["Mn", "2a", 0, 0.2788, 0.6596], ["O", "2a", 0, 0.5353, 0.2253], ["O", "2a", 0, 0.5745, 0.5574], ["O", "2a", 0, 0.9206, 0.0971], ["O", "2a", 0, 0.9552, 0.4309], ["O", "2a", 0, 0.9691, 0.7613], ["F", "2a", 0, 0.5484, 0.892]]}}, "values": {"formation_energy_eV_per_atom": -1.984, "energy_above_hull_meV_per_atom": 37, "band_gap_eV": 0.0, "states_at_fermi_level_per_eV_per_atom": 0.14, "unenhanced_sommerfeld_coefficient_mJ_per_K2_per_mol_of_atoms": 0.34, "density_g_per_cm3": 4.95, "volume_Å3_per_atom": 9.84, "magnetic_order": "ferromagnetic", "kind_of_order_is_decided_in_this_method": true, "net_moment_μB_per_formula_unit": 10.0, "dimensions_of_bonding": 3, "is_polar": true, "nearest_neighbours_Å": {"Mn–O": 1.85, "Mn–F": 2.03}, "neighbours": {"Mn1": "5 O (1 at 1.85 and 4 at 1.91 Å) and 1 F at 2.03 Å [MnO₅F octahedron, angles 78 to 102°]", "Mn2": "4 O (2 at 1.88, 1 at 1.89 and 1 at 1.90 Å) and 2 F at 2.06 Å [MnO₄F₂ octahedron, angles 82 to 104°]", "Mn3": "6 O (1 at 1.91, 4 at 1.92 and 1 at 1.93 Å) [MnO₆ octahedron, angles 79 to 101°]", "O1, O2, O3, O4 and O5": "3 Mn at 1.85 to 1.93 Å", "F": "3 Mn (1 at 2.03 and 2 at 2.06 Å)"}, "shortest_distances_of_other_pairs_Å": {"Mn–Mn": 2.96}, "lowest_mixture_of_other_formulas": [{"formula": "MnO2", "space_group": "P4_2/mnm", "share_of_atoms": 0.833, "formation_energy_eV_per_atom": -1.836, "structure_is_from": "the Materials Project"}, {"formula": "MnF2", "space_group": "P4_2/mnm", "share_of_atoms": 0.167, "formation_energy_eV_per_atom": -2.953, "structure_is_from": "the Materials Project"}], "energy_above_that_mixture_meV_per_atom": 37}, "notes_on_the_results": {"notes": ["Through its 5 O and 1 F, Mn1 shares edges with 2 Mn, and corners with 8 Mn (Mn–O/F–Mn 129 to 134°). Through its 4 O and 2 F, Mn2 shares edges with 2 Mn, and corners with 8 Mn (Mn–O/F–Mn 128 to 134°). Through its 6 O, Mn3 shares edges with 2 Mn, and corners with 8 Mn (Mn–O–Mn 128 to 130°).", "Another structure of this formula, one from the Materials Project in space group P-1, lies 4 meV per atom below the crystal, which counts as a tie, and has nearly the same volume.", "Occupations of the d shells' natural orbitals, out of 1 for each spin, with U = 1.7 eV on Mn: Mn1, majority 0.99 × 2, 0.98, 0.57, 0.55 and minority 0.29, 0.24, 0.12 × 2, 0.07; Mn2, majority 0.99 × 2, 0.98, 0.76, 0.56 and minority 0.24, 0.18, 0.11, 0.09, 0.06; Mn3, majority 0.99 × 2, 0.98, 0.59, 0.57 and minority 0.27, 0.26, 0.11 × 2, 0.07.", "The electrons with a U may settle in several states, and this is the lowest that a search found in this cell.", "Its electrons could fill whole bands, but these overlap the next by at least 1.27 eV.", "The crystal comes out as a metal with its U, which suits insulators: a U favours moments, and an order of charges or orbitals that would open a gap can be missed."]}, "run_times": {"relaxation_and_ground_state": ["The learned potential PET-OMat, first guess at the structure, which DFT may not use (18 atoms): 18 s on 4 vCPUs (AMD EPYC).", "r²SCAN+U single point, 23 runs (18 atoms, spin-polarised): from 14 s (30 k-points, light settings) to 45 s (144 k-points, light settings) on 4 vCPUs (AMD EPYC), summing to 11 min.", "r²SCAN+U single point, 34 runs (spin-polarised): from 14 s (18 atoms, 144 k-points, light settings) to 70 s (72 atoms, 54 k-points, light settings) on 16 vCPUs (AMD EPYC), summing to 15 min.", "r²SCAN+U search for the lowest filling of the orbitals, 3 runs (18 atoms, 18 k-points, spin-polarised, light settings): 21 to 97 s each on 4 vCPUs (AMD EPYC), summing to 2.6 min.", "r²SCAN+U relaxation, 8 runs (spin-polarised): from 39 s (18 atoms, 216 k-points, 6 steps) to 2.3 min (36 atoms, 60 k-points, 11 steps) on 16 vCPUs (AMD EPYC), summing to 10 min.", "r²SCAN+U single point with band energies, 2 runs (18 atoms, 486 k-points, spin-polarised): 40 s (bands at 12 k-points) and 65 s (bands at 219 k-points) on 16 vCPUs (AMD EPYC).", "Together these used 8.0 vCPU-hours."]}}